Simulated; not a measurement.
{"formula": "LaCoAl", "space_group": "Pbcm", "property": "orbital make-up of the electronic states", "method": {"name": "r²SCAN, with Löwdin's projections of the states", "program": "our DFT code", "known_error": "In our tests on 61 crystals, our DFT code and VASP agreed within 0.05 eV on a centre and 1 point on a share nine times in ten, but another choice of orbitals often changes a share by 10 to 60% of itself, and typically moves a centre by 0.1 eV, or by 0.3 for an early metal's d and 0.7 for a metal's p."}, "notes": ["Our DFT code projects the states on free atoms' orbitals, made orthogonal by Löwdin's method, and our own script averages over energy, so counts and shares are approximate.", "A shell's centre is the mean energy of the middle 80% of its filled states, over all its element's atoms, and its marks are the means around their 10% and 90% points. Its count includes its share of the bonds, so a formally empty shell has one too.", "Energies are from the Fermi level, and states are counted down to −12 eV, or −17 for La 5d and Al 3p. A shell may have gaps between its marks, so its centre is a mean and needn't be a level. Weight in a distant band can pull a mark far out, and the centre too.", "Densities of states are of both spins, and are converged to about 5%, except beside narrow peaks and in dips. Those at the Fermi level are averaged over about 0.1 eV, so beside a steep edge they take in its tail.", "The rest of the states lies in shells that aren't named, such as most elements' outer s, or in no orbital, as between the atoms. Most metals' empty p shells aren't projected on, so their neighbours' counts and shares take in part of that weight.", "The d shell of La is wide enough to take in part of the neighbours' states, so its weight in the filled states and at the Fermi level can be too high.", "The f shell of La is empty in the free atom, so its count is mixed in from other states, and its weight in the filled states and at the Fermi level depends much on the projection.", "The remaining notes are on the crystal's structure and ground state.", "r²SCAN puts the magnetic metals Cr, Fe and Co too low in energy beside many of their compounds, so one that has been made can seem unstable, most of all where that element is among its competing phases.", "r²SCAN can give a metal moments that are too large, or that the real one lacks, and can choose the wrong order."], "caution": "The crystal's structure or ground state is in some doubt; see the notes after the results.", "structure": {"cell": {"a": 5.738, "b": 7.676, "c": 5.444}, "sites": [["La", "4d", 0.1478, 0.0889, 0.25], ["Co", "4d", 0.3637, 0.4791, 0.25], ["Al", "4c", 0.5982, 0.25, 0]], "relaxed_in": "r²SCAN", "starting_structure": "a calculated one from the Alexandria database"}, "values": {"filled_shells": {"La 5d": {"electrons_per_atom": 2.4, "centre_eV": -1.95, "lower_mark_eV": -5.1, "upper_mark_eV": -0.4}, "La 4f": {"electrons_per_atom": 0.2, "centre_eV": -1.26, "lower_mark_eV": -3.1, "upper_mark_eV": -0.3}, "Co 3d": {"electrons_per_atom": 7.9, "centre_eV": -1.56, "lower_mark_eV": -2.7, "upper_mark_eV": -0.6}, "Al 3p": {"electrons_per_atom": 2.2, "centre_eV": -2.68, "lower_mark_eV": -6.4, "upper_mark_eV": -0.6}}, "states_at_the_fermi_level_per_eV_per_atom": 0.59, "mean_states_per_eV_per_atom_in_ranges_from_the_fermi_level": {"−1.5 to 0 eV": 1.31, "−0.3 to 0 eV": 0.73, "0 to 0.3 eV": 0.56, "0 to 1.5 eV": 0.81}, "shares_at_the_fermi_level_percent": {"Co 3d": 38, "La 5d": 29, "Al 3p": 17, "La 4f": 4, "the rest": 12}, "states_at_the_fermi_level_per_eV_per_atom_of_its_element": {"La 5d": 0.53, "La 4f": 0.064, "Co 3d": 0.68, "Al 3p": 0.3}}, "ground_state": {"method": "r²SCAN", "program": "our DFT code", "energy_above_hull_meV_per_atom": 107, "magnetic_order": "antiferromagnetic"}, "notes_on_the_results": {"notes": ["Within 1.5 eV of the Fermi level the density of states, per eV and atom and averaged over about 0.1 eV, is highest (1.77) at −1.05 eV. It stays above half of that from −2.73 to −0.38 eV, which reaches beyond those 1.5 eV. Within 1.5 eV of the Fermi level it is lowest (0.53) at +0.10 eV.", "The remaining notes are on the crystal's structure and ground state.", "Another structure of this formula, one built by analogy with a form of CeCoAl, in space group C2/m, lies 55 meV per atom below the crystal.", "In its magnetic order, a distortion shifts atoms by up to 0.01 Å, which is averaged out in the structure that is given."]}, "run_times": {"this_property": ["Our DFT code, r²SCAN single point with density of states (24 atoms, 120 k-points, 648-point k-mesh for the density of states, spin-polarised): 5.4 min on 16 vCPUs (Intel Xeon)."]}}